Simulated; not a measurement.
{"formula": "SrCa3Cu2O6", "space_group": "Cm", "property": "altermagnetism and spin splitting", "method": {"name": "r²SCAN+U (U = 3 eV on Cu)", "program": "dft", "known_error": "Its classing of a given order agreed with a second analysis for all 137 antiferromagnets in our tests, so it is as sure as the calculated order and structure."}, "notes": ["The remaining notes are on the crystal's structure and ground state.", "In our tests on ten oxides and oxychlorides of divalent Cu, the gap in r²SCAN with a U missed measured ones by 0.4 eV on average, and was from 1.0 too narrow to 0.4 too wide.", "r²SCAN+U can choose the wrong magnetic order, or give one to a crystal that really has none."], "values": {"is_altermagnet": false, "largest_spin_moment_within_a_sphere_μB": 0.55, "best_other_order_less_best_altermagnet_meV_per_magnetic_atom": -84}, "structure": {"cell": {"a": 12.75, "b": 3.81, "c": 6.625, "beta": 105}, "sites": [["Sr", "2a", 0, 0, 0], ["Ca", "2a", -0.0015, 0, 0.4994], ["Ca", "2a", 0.2973, 0, 0.1512], ["Ca", "2a", 0.2983, 0, 0.6471], ["Cu", "2a", 0.6481, 0, 0.8145], ["Cu", "2a", 0.6497, 0, 0.3342], ["O", "2a", 0.1524, 0, 0.3343], ["O", "2a", 0.1512, 0, 0.8161], ["O", "2a", 0.4885, 0, 0.2561], ["O", "2a", 0.4878, 0, 0.7322], ["O", "2a", 0.805, 0, 0.9038], ["O", "2a", 0.8089, 0, 0.4044]], "relaxed_in": "r²SCAN+U (U = 3 eV on Cu)", "starting_structure": "a calculated one from the Materials Project"}, "ground_state": {"method": "r²SCAN+U", "program": "dft", "energy_above_hull_meV_per_atom": 12, "magnetic_order": "antiferromagnetic"}, "notes_on_the_results": {"notes": ["In the calculated order, spins are opposed in all of the Cu1–Cu2 pairs at 3.19 Å and in all at 3.44 Å. An element's sites are numbered as they come in the structure. The real crystal's pattern can be another.", "It isn't an altermagnet, since a translation takes one spin's atoms to the other's, which makes the two spins' bands the same at every k-point. Of the orders that were searched, the best altermagnet lies 84 meV per Cu higher. That compares the best order of each sort on the structure and k-points of the search's rougher runs, and so leaves out what each gains by relaxing."]}}